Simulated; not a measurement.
{"reaction": "Si(NMe2)3(OiPr) → SiH(NMe2)3 + Me2CO", "what": "β-Hydride elimination from OiPr in tris(dimethylamino)(isopropoxy)silane, in the gas", "ligands": {"NMe2": "dimethylamido", "OiPr": "isopropoxo"}, "about": "Each species is calculated as one uncharged molecule in vacuum, in its lowest form found, whatever its form in a real solid, liquid or vapour. Molecules are chosen to fill series, and some have never been made.", "series": ["β-Hydride elimination from OiPr in M(NMe2)3(OiPr), in the gas", "β-Hydride elimination from X in Si(NMe2)3X, in the gas", "β-Hydride elimination from OiPr in Si(OiPr)Z3, in the gas"], "method": {"program": "The DFT code, in Gaussian basis sets, with all electrons and scalar relativity (X2C).", "structures": "Shapes, conformers and spins were searched with the learned potential OrbMol-v2. The lowest few of each spin were then relaxed in PBE0-D3(BJ), which also gave the harmonic vibrations. That used x2c-TZVPPall on C and H, and the energies' basis on other atoms.", "energies": "Single points on those structures, each with a search for lower electronic states, in x2c-TZVPPall (quadruple zeta from K on) with added diffuse functions, and with no counterpoise correction. Open shells are unrestricted, and so is a singlet where that lowers it. Each species has the spin that is lowest in ωB97M-V, which is the main method. ωB97M(2) is a double hybrid.", "CCSD(T)": "On restricted Hartree–Fock orbitals, in x2c-TZVPPall, plus MP2's change on going to x2c-QZVPPall with added diffuse functions. Hf to Hg instead have cc-pwCVTZ-PP and cc-pwCVQZ-PP, with core potentials. The valence is correlated, with any shells just under it, and the rest is frozen. It isn't extrapolated to a complete basis.", "thermal_terms": "An ideal gas at 1 bar, of rigid rotors with PBE0-D3(BJ)'s unscaled harmonic vibrations. The entropy of modes under about 100 cm⁻¹ is damped by Grimme's formula. Only one conformer counts, so entropies and free energies of floppy molecules are rough. All the methods share these terms, and the spin–orbit shift.", "charges_and_bond_orders": "Intrinsic charges and spin populations come from the DFT code's own form of intrinsic atomic orbitals, and bond orders are Wiberg–Mayer indices in similar orbitals.", "spin_orbit_coupling": "Only degenerate radicals' first-order lowering is counted, from their PBE0 orbitals, or for a free atom from the DFT code's built-in PBE atom."}, "check_against_measurements": "This kind of step is unchecked, as the check had no such case. On 16 measured enthalpies of reductive elimination (of H2, CH4, SiH4 or a halogen, mostly from groups 13 and 14), ωB97M-V is off by a mean of 11 kJ/mol (3.7%), and passes the marks that were set beforehand.", "check_of_the_search": "Of 139 random reactions that were searched again, with 2.5 times the effort and other random starts, 0 of 263 species and 2 of 32 saddles came out over 4 kJ/mol lower. The largest fall in a barrier was 41 kJ/mol (13%). The reaction enthalpies moved by a mean of 0.1 kJ/mol (0.04%). That leaves out 1 whose repeat hadn't ended.", "products_less_reactants": {"enthalpy_at_298_K_kJ_per_mol": {"ωB97M-V": 173.0, "PBE0-D3(BJ)": 169.3, "r²SCAN-D4": 168.6, "ωB97M(2)": 169.7, "CCSD(T)": 174.7}, "agreement": "The 5 values agree on its sign. They span 6 kJ/mol, or 4% of ωB97M-V's.", "its_parts_kJ_per_mol": {"ωB97M-V electronic energy": 189.6, "spin–orbit shift": 0.0, "PBE0-D3(BJ) zero-point energy": -19.2, "heating to 298 K": 2.5}, "PBE0-D3(BJ)_entropy_at_298_K_J_per_mol_K": 194, "ωB97M-V_Gibbs_energy_at_1_bar_kJ_per_mol": {"298 K": 115, "500 K": 75, "700 K": 36}, "D3(BJ)_dispersion's_part_of_PBE0's_value_kJ_per_mol": 22.3}, "barrier": {"path": "One step, in the reactant's spin, in which a hydrogen moves from the ligand's β carbon to the centre, through a four-membered ring. No other mechanism was searched, and one may be faster.", "search": "It's the lowest found in 40 tries with the learned potential OrbMol-v2, refined in PBE0-D3(BJ). Only the potential's own saddle, which lies close by, was followed downhill to both sides.", "check_against_measurements": "This reaction counts as unchecked, as the check had too few cases like it. A check on 9 measured activation energies (of β-hydride elimination from alkyls of B, Al and Ga, and of the decay of SiH4, Si2H6 and GeH4) missed its marks, as only 5 gave a saddle in PBE0. With ωB97M-V added for such saddles, 9 of the same cases give one, and ωB97M-V is off by a mean of 10 kJ/mol (6.3%), and most on Si2H6, whose saddle lies under its products. Its changes between like molecules are 83% off, and too few are clear for a verdict.", "from_the_separate_reactants_to_the_saddle_without_tunnelling": {"enthalpy_at_298_K_kJ_per_mol": {"ωB97M-V": 287.4, "PBE0-D3(BJ)": 275.8, "r²SCAN-D4": 268.8, "ωB97M(2)": 287.6, "CCSD(T)": 292.2}, "agreement": "The 5 values agree on its sign. They span 23 kJ/mol, or 8% of ωB97M-V's.", "its_parts_kJ_per_mol": {"ωB97M-V electronic energy": 301.6, "spin–orbit shift": 0.0, "PBE0-D3(BJ) zero-point energy": -12.8, "heating to 298 K": -1.4}, "PBE0-D3(BJ)_entropy_at_298_K_J_per_mol_K": -11, "ωB97M-V_Gibbs_energy_at_1_bar_kJ_per_mol": {"298 K": 291, "500 K": 292, "700 K": 293}, "D3(BJ)_dispersion's_part_of_PBE0's_value_kJ_per_mol": -3.8}, "saddle_in_PBE0-D3(BJ)": {"imaginary_wavenumber_cm⁻¹": 445, "breaking": [{"bond": "C–H", "length_Å": 1.438, "order": 0.38}, {"bond": "Si–O", "length_Å": 2.215, "order": 0.19}], "forming": [{"bond": "Si–H", "length_Å": 1.612, "order": 0.39}], "moving_hydrogen's_intrinsic_charge_e": -0.11, "centre's_intrinsic_charge_e": 1.42, "atoms_Å": "Si 0.000 0.000 0.000; C -2.535 1.071 0.538; N -1.739 -0.001 0.012; C -2.509 -0.926 -0.782; H -2.989 1.689 -0.253; H -3.357 0.688 1.157; H -1.931 1.733 1.163; H -1.871 -1.726 -1.155; H -2.981 -0.435 -1.647; H -3.315 -1.379 -0.189; C -0.255 -2.461 1.191; N 0.368 -1.656 0.170; C 1.619 -2.207 -0.291; H -0.496 -3.457 0.800; H 0.402 -2.602 2.061; H -1.180 -1.995 1.529; H 1.462 -3.235 -0.636; H 2.381 -2.214 0.497; H 2.010 -1.629 -1.126; C 1.861 0.992 -1.907; N 0.517 0.831 -1.401; C -0.444 1.439 -2.295; H 1.971 0.488 -2.876; H 2.086 2.055 -2.069; H 2.589 0.602 -1.205; H -0.233 2.509 -2.422; H -0.403 0.979 -3.290; H -1.457 1.335 -1.916; C 1.351 2.617 1.448; C 1.323 1.118 1.660; C 1.215 0.677 3.104; O 2.004 0.385 0.860; H 2.338 2.967 1.765; H 1.232 2.844 0.390; H 0.591 3.138 2.032; H -0.060 0.916 1.324; H 1.039 -0.396 3.154; H 0.437 1.211 3.650; H 2.179 0.885 3.576"}}, "rates": {"method": "Transition-state theory for this one path, with no tunnelling or recrossing. It's capped where the step or its reverse would outrun the collisions of hard spheres 5 Å across. It's the forward rate alone, in the high-pressure limit, so a small molecule at a reactor's pressure can be far slower, and a surface far faster. The rates aren't checked against measurements, and an error of 10 kJ/mol changes one 8-fold at 300 °C. The methods share their entropies, whose error can be tenfold too, and isn't in the spread.", "200 °C": {"log10_of_the_rate_per_s": {"ωB97M-V": -19.2, "PBE0-D3(BJ)": -17.9, "r²SCAN-D4": -17.2, "ωB97M(2)": -19.2, "CCSD(T)": -19.7}, "spread_across_methods_in_powers_of_ten": 2.6, "in_ωB97M-V": {"set_by": "the saddle", "ΔH_kJ_per_mol": 287, "log10_of_the_prefactor_of_exp(−ΔH/RT)_per_s": 12.5}}, "300 °C": {"log10_of_the_rate_per_s": {"ωB97M-V": -13.5, "PBE0-D3(BJ)": -12.5, "r²SCAN-D4": -11.8, "ωB97M(2)": -13.6, "CCSD(T)": -14.0}, "spread_across_methods_in_powers_of_ten": 2.1, "in_ωB97M-V": {"set_by": "the saddle", "ΔH_kJ_per_mol": 287, "log10_of_the_prefactor_of_exp(−ΔH/RT)_per_s": 12.6}}, "400 °C": {"log10_of_the_rate_per_s": {"ωB97M-V": -9.5, "PBE0-D3(BJ)": -8.6, "r²SCAN-D4": -8.1, "ωB97M(2)": -9.6, "CCSD(T)": -9.9}, "spread_across_methods_in_powers_of_ten": 1.8, "in_ωB97M-V": {"set_by": "the saddle", "ΔH_kJ_per_mol": 287, "log10_of_the_prefactor_of_exp(−ΔH/RT)_per_s": 12.7}}}, "species": [{"species": "Si(NMe2)3(OiPr)", "name": "tris(dimethylamino)(isopropoxy)silane", "formula": "C9H25N3OSi", "spin": "singlet", "starts_relaxed": {"by the learned potential": 40, "by DFT, until clearly higher": 2}, "in_PBE0-D3(BJ)": {"bonds_to_the_centre": [{"ligand": "NMe2", "count": 3, "distances_Å": {"Si–N": 1.718}, "bond_order": 0.81, "relaxed_force_constant_N_per_m": 419, "ligand's_intrinsic_charge_e": -0.37}, {"ligand": "OiPr", "count": 1, "distances_Å": {"Si–O": 1.646}, "bond_order": 0.74, "relaxed_force_constant_N_per_m": 441, "ligand's_intrinsic_charge_e": -0.46}], "angles_degrees": {"N–Si–N": [105, 111, 115], "N–Si–O": [103, 108, 115]}, "centre's_charge_e": {"intrinsic": 1.56, "Bader": 3.18}, "dipole_moment_D": 0.94, "highest_filled_level_eV": -5.91, "orbital_gap_eV": 5.66, "zero_point_energy_kJ_per_mol": 915.1, "entropy_at_298_K_J_per_mol_K": 595, "strongest_harmonic_infrared_bands_[cm⁻¹,km/mol]": [[1027, 398], [1060, 150], [2968, 190], [2976, 334], [3014, 315]], "atoms_Å": "Si 0.000 0.000 0.000; C -2.287 1.480 -0.475; N -1.625 0.467 0.305; C -2.337 0.131 1.511; H -3.297 1.159 -0.760; H -2.391 2.427 0.076; H -1.728 1.684 -1.387; H -1.810 -0.647 2.063; H -3.345 -0.240 1.285; H -2.454 0.999 2.177; C -0.963 -2.607 0.254; N 0.094 -1.650 0.451; C 1.373 -2.269 0.702; H -0.733 -3.306 -0.564; H -1.126 -3.211 1.157; H -1.897 -2.102 0.011; H 1.673 -2.934 -0.120; H 1.345 -2.873 1.618; H 2.146 -1.511 0.820; C 1.076 1.526 -2.077; N 0.432 0.322 -1.622; C -0.094 -0.493 -2.685; H 1.905 1.290 -2.756; H 0.385 2.184 -2.626; H 1.479 2.079 -1.231; H -0.880 0.022 -3.258; H 0.696 -0.773 -3.393; H -0.523 -1.414 -2.288; C 0.398 2.540 2.364; C 1.000 1.156 2.222; C 2.364 1.059 2.871; O 1.139 0.833 0.849; H 1.051 3.280 1.896; H -0.576 2.587 1.876; H 0.273 2.805 3.416; H 0.334 0.428 2.705; H 2.769 0.051 2.769; H 2.307 1.303 3.933; H 3.055 1.756 2.391"}}, {"species": "SiH(NMe2)3", "name": "tris(dimethylamino)silane (3DMAS)", "formula": "C6H19N3Si", "spin": "singlet", "starts_relaxed": {"by the learned potential": 32, "by DFT, until clearly higher": 3}, "in_PBE0-D3(BJ)": {"bonds_to_the_centre": [{"ligand": "H", "count": 1, "distances_Å": {"Si–H": 1.49}, "bond_order": 0.85, "relaxed_force_constant_N_per_m": 272, "ligand's_intrinsic_charge_e": -0.19}, {"ligand": "NMe2", "count": 3, "distances_Å": {"Si–N": 1.72}, "bond_order": 0.83, "relaxed_force_constant_N_per_m": 409, "ligand's_intrinsic_charge_e": -0.37}], "angles_degrees": {"H–Si–N": [104, 118], "N–Si–N": [106, 120]}, "centre's_charge_e": {"intrinsic": 1.27, "Bader": 3.05}, "dipole_moment_D": 0.65, "highest_filled_level_eV": -5.84, "orbital_gap_eV": 5.58, "zero_point_energy_kJ_per_mol": 676.4, "entropy_at_298_K_J_per_mol_K": 493, "strongest_harmonic_infrared_bands_[cm⁻¹,km/mol]": [[1024, 388], [1248, 169], [1331, 208], [2979, 543], [3016, 316]], "atoms_Å": "Si 0.000 0.000 0.000; H -1.024 0.821 -0.705; C -0.105 -2.627 0.868; N -0.744 -1.541 0.170; C -1.816 -1.969 -0.690; H -0.821 -3.164 1.503; H 0.692 -2.250 1.511; H 0.335 -3.361 0.178; H -1.476 -2.673 -1.464; H -2.604 -2.472 -0.115; H -2.267 -1.111 -1.192; C 1.424 1.523 1.830; N 0.462 0.478 1.583; C -0.320 0.158 2.751; H 0.942 2.440 2.196; H 2.155 1.215 2.589; H 1.965 1.768 0.916; H -1.063 -0.602 2.516; H -0.846 1.041 3.141; H 0.318 -0.223 3.560; C 1.340 0.556 -2.359; N 1.406 0.160 -0.977; C 2.662 -0.445 -0.613; H 2.116 1.296 -2.594; H 1.482 -0.294 -3.043; H 0.372 1.007 -2.580; H 2.868 -1.353 -1.198; H 3.498 0.248 -0.779; H 2.662 -0.717 0.443"}}, {"species": "Me2CO", "name": "acetone", "formula": "C3H6O", "smiles": "CC(C)=O", "spin": "singlet"}], "run_times": ["search over shapes, conformers and spins, with the learned potential OrbMol-v2, 3 runs (10 to 39 atoms): 17 to 334 s each on 4 vCPUs (AMD EPYC, Intel Xeon).", "PBE0-D3(BJ) relaxations and vibrations, in the DFT code, 2 runs (29 to 39 atoms): 75 to 293 s each on 16 vCPUs (AMD EPYC).", "single points in four functionals, with PBE0's charges and bond orders, in the DFT code, 3 runs (29 to 39 atoms): 69 to 255 s each on 16 vCPUs (AMD EPYC).", "PBE0-D3(BJ) relaxations and vibrations, in the DFT code (10 atoms): 15 s on 4 vCPUs (AMD EPYC).", "single points in four functionals, with PBE0's charges and bond orders, in the DFT code (10 atoms): 29 s on 4 vCPUs (AMD EPYC).", "CCSD(T) in a triple-zeta basis, and MP2 in a quadruple-zeta one, in the DFT code, 3 runs (29 to 39 atoms): 32 to 84 s each on one H200.", "CCSD(T) in a triple-zeta basis, and MP2 in a quadruple-zeta one, in the DFT code (10 atoms): 11 s on 8 vCPUs (AMD EPYC).", "search for the saddle point, with the learned potential OrbMol-v2 (39 atoms): 1,632 s on 4 vCPUs (AMD EPYC).", "PBE0-D3(BJ) saddle search and vibrations, in the DFT code (39 atoms): 240 s on 16 vCPUs (AMD EPYC)."]}